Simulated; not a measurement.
{"formula": "Mg2ZrO4", "space_group": "C2/m", "property": "orbital make-up of the electronic states", "method": {"name": "r²SCAN, with Löwdin's projections of the states", "program": "our DFT code", "known_error": "In our tests on 61 crystals, our DFT code and VASP agreed within 0.05 eV on a centre and 1 point on a share nine times in ten, but another choice of orbitals often changes a share by 10 to 60% of itself, and typically moves a centre by 0.1 eV, or by 0.3 for an early metal's d and 0.7 for a metal's p."}, "notes": ["Our DFT code projects the states on free atoms' orbitals, made orthogonal by Löwdin's method, and our own script averages over energy, so counts and shares are approximate.", "A shell's centre is the mean energy of the middle 80% of its filled states, over all its element's atoms, and its marks are the means around their 10% and 90% points. Its count includes its share of the bonds, so a formally empty shell has one too.", "What a shell has below the lowest energy that is counted, as in the 2s bands of N, O and F, is left out, so its count can be short.", "Energies are from the valence-band top, and states are counted down to −12 eV. A shell may have gaps between its marks, so its centre is a mean and needn't be a level. Weight in a distant band can pull a mark far out, and the centre too.", "The shares of the highest filled and the lowest empty state are means over any states that are degenerate with them. Those within 0.3 eV can differ, since a flatter band nearby can outweigh that state.", "The rest of the states lies in shells that aren't named, such as most elements' outer s, or in no orbital, as between the atoms. At the lowest empty state it is so large that the named shells are a poor description. Most metals' empty p shells aren't projected on, so their neighbours' counts and shares take in part of that weight.", "The remaining notes are on the crystal's structure and ground state.", "The gap in r²SCAN is typically 20 to 30% too narrow, by our tests."], "values": {"filled_shells": {"Zr 4d": {"electrons_per_atom": 1.7, "centre_eV": -2.9, "lower_mark_eV": -3.9, "upper_mark_eV": -1.5}, "O 2p": {"electrons_per_atom": 5.2, "centre_eV": -1.81, "lower_mark_eV": -3.5, "upper_mark_eV": -0.5}}, "shares_within_0.3_eV_of_the_valence_band_top_percent": {"O 2p": 97, "the rest": 2}, "shares_within_0.3_eV_of_the_conduction_band_bottom_percent": {"Zr 4d": 65, "O 2p": 13, "the rest": 21}, "shares_of_the_highest_filled_state_percent": {"O 2p": 98, "the rest": 2}, "shares_of_the_lowest_empty_state_percent": {"Zr 4d": 47, "O 2p": 11, "the rest": 42}}, "structure": {"cell": {"a": 10.951, "b": 3.334, "c": 5.15, "beta": 106.15}, "sites": [["Mg", "4i", 0.3546, 0, 0.4812], ["Zr", "2a", 0, 0, 0], ["O", "4i", 0.1634, 0, 0.3231], ["O", "4i", 0.4485, 0, 0.2081]], "relaxed_in": "r²SCAN", "starting_structure": "a calculated one from the Alexandria database"}, "ground_state": {"method": "r²SCAN", "program": "our DFT code", "energy_above_hull_meV_per_atom": 97, "magnetic_order": "none"}, "run_times": {"this_property": ["Our DFT code, r²SCAN single point with density of states (7 atoms, 320 k-points, 3,179-point k-mesh for the density of states): 13 s on 16 vCPUs (AMD EPYC)."]}}